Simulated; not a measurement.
{"formula": "YZrPd2", "space_group": "Amm2", "property": "Bader charges", "method": {"name": "r²SCAN, with Bader's analysis of the density", "program": "our DFT code", "known_error": "In our tests on over 100 crystals, our DFT code's and VASP's mean charges of an element differed by 0.01 e in the median, and by about 0.3 e at most, in perchlorates, where our DFT code's match a calculation with all the electrons."}, "notes": ["A Bader charge is not an oxidation state: in a salt it's usually smaller, and in an alloy it also counts how the atoms share the space.", "Our own script averages the atoms' charges, and gives any maximum of the density on a bond between two like atoms of a non-metal or metalloid to those atoms.", "Electrons between the atoms, as in an electride, count as an atom's unless the density has a maximum there."], "values": {"mean_charges_e": {"Y": 1.67, "Zr": 1.54, "Pd": -1.6}, "mean_basin_volumes_Å3": {"Y": 15.0, "Zr": 16.1, "Pd": 25.4}}, "structure": {"cell": {"a": 4.517, "b": 3.513, "c": 10.326}, "sites": [["Y", "2a", 0, 0, 0], ["Zr", "2b", 0.5, 0, 0.2784], ["Pd", "2a", 0, 0, 0.731], ["Pd", "2b", 0.5, 0, 0.5562]], "relaxed_in": "r²SCAN", "starting_structure": "a calculated one from the Open Quantum Materials Database"}, "ground_state": {"method": "r²SCAN", "program": "our DFT code", "energy_above_hull_meV_per_atom": 40, "magnetic_order": "none"}, "run_times": {"this_property": ["Our DFT code, r²SCAN single point with Bader charges (4 atoms, 2,700 k-points): 48 s on 4 vCPUs (AMD EPYC)."]}}